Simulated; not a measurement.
{"formula": "Ti3Pt4", "space_group": "R-3", "property": "relaxed structure and formation energy", "method": {"name": "r²SCAN", "program": "our DFT code", "known_error": "On alloys and other crystals with few anions or none in our tests, it missed measured formation enthalpies by 0.05 eV per atom and volumes by 1.5% on average. Its competing phases and elements may have used any of our builds. Put on one zero, their energies agreed within 0.13 meV per atom in nine of ten, but about one magnetic run in fifty ended in another state."}, "notes": ["A learned potential took the relaxation's first steps, and DFT finished it. No distortion of lower symmetry was looked for, except any that an order of spins or orbitals brings, so the crystal may be unstable against one.", "The values with spin–orbit coupling rest on a further run, with no atom moved. All the others leave it out. In our tests on six compounds, our DFT code and VASP differed by 0.01 eV per atom on average in the coupling's effect on the formation energy.", "The hull is built from a list of measured and predicted phases of these elements, in the same method. Most of those were relaxed by a learned potential and then loosely by DFT, which in a few left the potential's cell as it was.", "In our tests the cohesive energies of 22 transition metals missed by 0.4 eV per atom on average, and a compound carries its elements' errors in proportion.", "The states at the Fermi level are averaged over about 0.1 eV.", "A label such as Pt1 counts that element's sites, in the structure's order.", "The formation energy is relative to ω-Ti (lower in r²SCAN than its usual form) and fcc Pt.", "Our list of phases has no other structure of this formula, so none was compared."], "structure": {"cell": {"a": 11.871, "c": 5.403}, "sites": [["Ti", "18f", 0.0455, 0.2212, 0.2162], ["Pt", "3a", 0, 0, 0], ["Pt", "3b", 0, 0, 0.5], ["Pt", "18f", 0.0528, 0.2647, 0.7014]], "relaxed_in": "r²SCAN", "before_relaxation": {"source": "a calculated one from the Alexandria database", "space_group": "R-3", "cell": {"a": 11.936, "c": 5.435}, "sites": [["Ti", "18f", 0.046, 0.2215, 0.2147], ["Pt", "3a", 0, 0, 0], ["Pt", "3b", 0, 0, 0.5], ["Pt", "18f", 0.0533, 0.2646, 0.699]]}}, "values": {"formation_energy_eV_per_atom": -0.959, "energy_above_hull_meV_per_atom": 56, "cohesive_energy_eV_per_atom": 6.21, "band_gap_eV": 0.0, "states_at_fermi_level_per_eV_per_atom": 0.66, "unenhanced_sommerfeld_coefficient_mJ_per_K2_per_mol_of_atoms": 1.54, "density_g_per_cm3": 13.96, "volume_Å3_per_atom": 15.7, "magnetic_order": "none", "formation_energy_with_spin_orbit_eV_per_atom": -0.945, "band_gap_with_spin_orbit_eV": 0.0, "states_at_fermi_level_with_spin_orbit_per_eV_per_atom": 0.67, "dimensions_of_bonding": 3, "is_polar": false, "nearest_neighbours_Å": {"Ti–Pt": 2.6, "Pt–Pt": 2.7}, "neighbours": {"Ti": "9 Pt at 2.60 to 2.87 Å and 5 Ti (1 at 3.05, 2 at 3.35 and 2 at 3.41 Å)", "Pt1": "6 Ti at 2.67 Å and 2 Pt at 2.70 Å", "Pt2": "8 Pt (2 at 2.70 and 6 at 3.08 Å) and 6 Ti at 2.85 Å", "Pt3": "7 Ti at 2.60 to 2.87 Å and 4 Pt (1 at 2.75, 2 at 2.82 and 1 at 3.08 Å)"}, "lowest_mixture_of_other_formulas": [{"formula": "Ti3Pt5", "space_group": "Ibam", "share_of_atoms": 0.571, "formation_energy_eV_per_atom": -1.021, "structure_is_from": "the Materials Project"}, {"formula": "TiPt", "space_group": "P2_1/m", "share_of_atoms": 0.429, "formation_energy_eV_per_atom": -1.005, "structure_is_by_analogy": true}], "energy_above_that_mixture_meV_per_atom": 56}, "notes_on_the_results": {"notes": ["The relaxed crystal is itself among the listed phases, one built by analogy.", "No lower state came from starting with parallel or opposed spins."]}, "run_times": {"relaxation_and_ground_state": ["The learned potential PET-MAD, first guess at the structure, which DFT may not use (14 atoms): 15 s on 4 vCPUs (Intel Xeon).", "Our DFT code, r²SCAN single point, 3 runs (14 atoms): from 19 s (200 k-points, light settings) to 26 s (175 k-points, light settings) on 4 vCPUs (Intel Xeon), summing to 68 s.", "Our DFT code, r²SCAN single point, 9 runs: from 9 s (14 atoms, 175 k-points, spin-polarised, light settings) to 54 s (28 atoms, 100 k-points, spin-polarised, light settings) on 16 vCPUs, summing to 3.4 min.", "Our DFT code, r²SCAN relaxation (14 atoms, 175 k-points, 6 steps): 18 s on 16 vCPUs (Intel Xeon).", "Our DFT code, r²SCAN single point with band energies (14 atoms, 250 k-points, bands at 192 k-points): 50 s on 16 vCPUs (Intel Xeon).", "Our DFT code, r²SCAN single point with density of states (14 atoms, 112 k-points, 896-point k-mesh for the density of states): 13 s on 16 vCPUs (Intel Xeon).", "Our DFT code, r²SCAN+SOC single point with density of states (14 atoms, 112 k-points, 896-point k-mesh for the density of states): 63 s on 16 vCPUs (Intel Xeon).", "Together these used 98 vCPU-minutes."]}}